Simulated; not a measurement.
{"formula": "Y2Pt4AuSi3", "space_group": "P-4m2", "property": "orbital make-up of the electronic states", "method": {"name": "r²SCAN, with Löwdin's projections of the states", "program": "our DFT code", "known_error": "In our tests on 61 crystals, our DFT code and VASP agreed within 0.05 eV on a centre and 1 point on a share nine times in ten, but another choice of orbitals often changes a share by 10 to 60% of itself, and typically moves a centre by 0.1 eV, or by 0.3 for an early metal's d and 0.7 for a metal's p."}, "notes": ["Our DFT code projects the states on free atoms' orbitals, made orthogonal by Löwdin's method, and our own script averages over energy, so counts and shares are approximate.", "A shell's centre is the mean energy of the middle 80% of its filled states, over all its element's atoms, and its marks are the means around their 10% and 90% points. Its count includes its share of the bonds, so a formally empty shell has one too.", "Energies are from the Fermi level, and states are counted down to −12 eV, or −17 for Y 4d and Si 3p. A shell may have gaps between its marks, so its centre is a mean and needn't be a level. Weight in a distant band can pull a mark far out, and the centre too.", "Densities of states are of both spins, and are converged to about 5%, except beside narrow peaks and in dips. Those at the Fermi level are averaged over about 0.1 eV, so beside a steep edge they take in its tail.", "The rest of the states lies in shells that aren't named, such as most elements' outer s, or in no orbital, as between the atoms. Most metals' empty p shells aren't projected on, so their neighbours' counts and shares take in part of that weight.", "The d shell of Y is wide enough to take in part of the neighbours' states, so its weight in the filled states and at the Fermi level can be too high.", "These states are calculated without spin–orbit coupling, which would split Au 5d and Pt 5d."], "values": {"filled_shells": {"Y 4d": {"electrons_per_atom": 2.0, "centre_eV": -3.07, "lower_mark_eV": -7.7, "upper_mark_eV": -0.3}, "Pt 5d": {"electrons_per_atom": 9.0, "centre_eV": -4.24, "lower_mark_eV": -6.4, "upper_mark_eV": -2.1}, "Au 5d": {"electrons_per_atom": 9.6, "centre_eV": -4.95, "lower_mark_eV": -6.4, "upper_mark_eV": -2.4}, "Si 3p": {"electrons_per_atom": 2.9, "centre_eV": -4.28, "lower_mark_eV": -7.0, "upper_mark_eV": -0.6}}, "states_at_the_fermi_level_per_eV_per_atom": 0.59, "mean_states_per_eV_per_atom_in_ranges_from_the_fermi_level": {"−1.5 to 0 eV": 0.44, "−0.3 to 0 eV": 0.62, "0 to 0.3 eV": 0.54, "0 to 1.5 eV": 0.4}, "shares_at_the_fermi_level_percent": {"Pt 5d": 30, "Y 4d": 27, "Si 3p": 25, "Au 5d": 3, "the rest": 16}, "states_at_the_fermi_level_per_eV_per_atom_of_its_element": {"Y 4d": 0.8, "Pt 5d": 0.44, "Au 5d": 0.15, "Si 3p": 0.49}}, "structure": {"cell": {"a": 4.092, "c": 10.674}, "sites": [["Y", "2g", 0, 0.5, 0.2523], ["Pt", "1a", 0, 0, 0], ["Pt", "1b", 0.5, 0.5, 0], ["Pt", "2g", 0, 0.5, 0.6601], ["Au", "1c", 0.5, 0.5, 0.5], ["Si", "1d", 0, 0, 0.5], ["Si", "2g", 0, 0.5, 0.8736]], "relaxed_in": "r²SCAN", "starting_structure": "a calculated one from the Alexandria database"}, "ground_state": {"method": "r²SCAN", "program": "our DFT code", "energy_above_hull_meV_per_atom": 102, "magnetic_order": "none"}, "notes_on_the_results": {"notes": ["Within 1.5 eV of the Fermi level the density of states, per eV and atom and averaged over about 0.1 eV, is highest (0.65) at −0.15 eV. It stays above half of that from −1.38 to +1.03 eV. Within 1.5 eV of the Fermi level it is lowest (0.24) at +1.20 eV."]}, "run_times": {"this_property": ["Our DFT code, r²SCAN single point with density of states (10 atoms, 324 k-points, 1,536-point k-mesh for the density of states): 27 s on 16 vCPUs (AMD EPYC)."]}}